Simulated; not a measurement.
{"formula": "Rb2CePaSe4", "space_group": "P2/m", "property": "electric field gradients and quadrupole couplings", "method": {"name": "r²SCAN+rVV10", "program": "dft", "known_error": "In our tests on 74 crystals, none a known magnet or with a U, 83 quadrupole couplings lay typically 10% from the measured ones, but small ones can be far off, and in four salts with nearly degenerate d orbitals Fe's Mössbauer splittings were mostly 1.6 to 3 times too large."}, "notes": ["The gradients are for atoms at rest. Vzz is the tensor's principal value of largest size. A coupling is the size of eQVzz/h, for the isotope's tabulated quadrupole moment Q (Stone, IAEA, INDC(NDS)-0833, 2021). A site's number counts its element's sites in the structure's order.", "Spin–orbit coupling is left out, which can move the gradients at and beside Ce and Pa. In our tests it moved some heavy elements' by next to nothing, and Bi's in Bi₂Se₃ by over half.", "The gradients are those of the magnetic state, whose order, uneven filling of the orbitals or slight distortion can give a site a gradient or an asymmetry that the structure's symmetry forbids. Where it makes a site's atoms differ, the largest is given. An NQR line leaves out the hyperfine field of that order, which would split it.", "The remaining notes are on the crystal's structure and ground state.", "Few compounds of Pa have been made, so a missing competing phase is likelier than usual.", "r²SCAN leaves the 4f electron of trivalent Ce at the Fermi level, which can make an insulator a metal. A partly filled 4f shell has several states in r²SCAN, and a calculation can end in one that is up to 0.1 eV per atom above the lowest.", "A partly filled 5f shell has several states in r²SCAN, and a calculation can end in one that is up to 0.1 eV per atom above the lowest, with another gap and another ranking of the magnetic orders.", "r²SCAN puts the filled 5f levels of protactinium too high and the empty ones too low, which can close a gap, and then makes its magnetic order unreliable.", "r²SCAN+rVV10 can give a metal moments that are too large, or that the real one lacks, and can choose the wrong order."], "caution": "Some of these results are doubtful; see the notes after them.", "structure": {"cell": {"a": 7.521, "b": 4.311, "c": 8.31, "beta": 107.44}, "sites": [["Rb", "1a", 0, 0, 0], ["Rb", "1e", 0.5, 0.5, 0], ["Ce", "1f", 0, 0.5, 0.5], ["Pa", "1g", 0.5, 0, 0.5], ["Se", "2m", 0.2417, 0, 0.7049], ["Se", "2n", 0.2718, 0.5, 0.2968]], "relaxed_in": "r²SCAN+rVV10", "starting_structure": "a calculated one from the Alexandria database"}, "values": {"sites": {"Rb1": {"Vzz_1e21_V_per_m2": -4.25, "asymmetry": 0.1, "Vzz_axis": "at 46° to its shortest bond (to Se)", "isotope": "87Rb", "quadrupole_coupling_size_MHz": 13.7, "highest_NQR_line_MHz": 6.86}, "Rb2": {"Vzz_1e21_V_per_m2": -4.66, "asymmetry": 0.1, "Vzz_axis": "at 46° to its shortest bond (to Se)", "isotope": "87Rb", "quadrupole_coupling_size_MHz": 15.0, "highest_NQR_line_MHz": 7.53}, "Ce": {"Vzz_1e21_V_per_m2": null}, "Pa": {"Vzz_1e21_V_per_m2": null}, "Se1": {"Vzz_1e21_V_per_m2": -1.11, "asymmetry": 0.82}, "Se2": {"Vzz_1e21_V_per_m2": -0.51, "asymmetry": 0.41}}}, "ground_state": {"method": "r²SCAN+rVV10", "program": "dft", "energy_above_hull_meV_per_atom": 25, "magnetic_order": "ferromagnetic", "kind_of_order_is_decided_in_this_method": false}, "notes_on_the_results": {"notes": ["In 10²¹ V/m², Vzz comes out as +3.21 (asymmetry 0.04) at Ce and +10.7 (asymmetry 0.24) at Pa. That isn't given as a value, since the f shell may be partly filled, and this calculation can't be relied on for which of its orbitals are filled.", "At Se1 and Se2, a coarser mesh of k-points may change the gradient by up to a quarter, or by 0.04 × 10²¹ V/m² where it is small.", "Where the asymmetry is near 1, Vzz's sign and axis say little.", "The remaining notes are on the crystal's structure and ground state.", "The ground state's moments on protactinium are the spins alone, without the orbital moments that spin–orbit coupling brings. The real moments on protactinium, and their order, may be quite different, or they may vanish.", "The magnetic order is undecided, since the lowest states are too close to rank with confidence.", "Spin–orbit coupling takes the ground state's density of states at the Fermi level from 0.39 to 0.51 per eV per atom."]}, "run_times": {"this_property": ["r²SCAN+rVV10 single point with electric field gradients, 2 runs (8 atoms, spin-polarised): 5.1 min (756 k-points) and 14 min (1,540 k-points) on 16 vCPUs (Intel Xeon)."]}}